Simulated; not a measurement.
{"formula": "Ga2Te5", "space_group": "Cc", "property": "orbital make-up of the electronic states", "method": {"name": "r²SCAN+rVV10, with Löwdin's projections of the states", "program": "our DFT code", "known_error": "In our tests on 61 crystals, our DFT code and VASP agreed within 0.05 eV on a centre and 1 point on a share nine times in ten, but another choice of orbitals often changes a share by 10 to 60% of itself, and typically moves a centre by 0.1 eV, or by 0.3 for an early metal's d and 0.7 for a metal's p."}, "notes": ["Our DFT code projects the states on free atoms' orbitals, made orthogonal by Löwdin's method, and our own script averages over energy, so counts and shares are approximate.", "A shell's centre is the mean energy of the middle 80% of its filled states, over all its element's atoms, and its marks are the means around their 10% and 90% points. Its count includes its share of the bonds, so a formally empty shell has one too.", "Energies are from the valence-band top, and states are counted down to −17 eV. A shell may have gaps between its marks, so its centre is a mean and needn't be a level. Weight in a distant band can pull a mark far out, and the centre too.", "The shares of the highest filled and the lowest empty state are means over any states that are degenerate with them. Those within 0.3 eV can differ, since a flatter band nearby can outweigh that state.", "The rest of the states lies in shells that aren't named, such as most elements' outer s, or in no orbital, as between the atoms.", "These states are calculated without spin–orbit coupling, which would split Te 5p.", "The remaining notes are on the crystal's structure and ground state.", "Without spin–orbit coupling, a narrow gap in r²SCAN+rVV10 of a compound of Sb, Te, Hg or Tl can be too wide as well as too narrow."], "caution": "The crystal's structure or ground state is in some doubt; see the notes after the results.", "structure": {"cell": {"a": 4.163, "b": 16.073, "c": 13.542, "beta": 90.15}, "sites": [["Ga", "4a", 0, 0.0042, 0], ["Ga", "4a", 0.0011, 0.3869, 0.6572], ["Te", "4a", 0.0011, 0.3083, 0.0809], ["Te", "4a", 0.001, 0.2391, 0.731], ["Te", "4a", 0.0014, 0.0139, 0.1981], ["Te", "4a", 0.4987, 0.3558, 0.9294], ["Te", "4a", 0.4996, 0.1031, 0.9584]], "relaxed_in": "r²SCAN+rVV10", "starting_structure": "a calculated one from the Open Quantum Materials Database"}, "values": {"filled_shells": {"Ga 4s": {"electrons_per_atom": 1.2, "centre_eV": -6.82, "lower_mark_eV": -12.1, "upper_mark_eV": -3.7}, "Ga 4p": {"electrons_per_atom": 1.8, "centre_eV": null, "lower_mark_eV": null, "upper_mark_eV": -1.6}, "Te 5s": {"electrons_per_atom": 1.8, "centre_eV": -10.87, "lower_mark_eV": -12.6, "upper_mark_eV": -5.8}, "Te 5p": {"electrons_per_atom": 4.1, "centre_eV": -2.57, "lower_mark_eV": -5.6, "upper_mark_eV": -0.7}}, "shares_within_0.3_eV_of_the_valence_band_top_percent": {"Te 5p": 87, "Te 5s": 7, "Ga 4p": 3, "Ga 4s": 1, "the rest": 2}, "shares_within_0.3_eV_of_the_conduction_band_bottom_percent": {"Te 5p": 54, "Ga 4s": 25, "Ga 4p": 12, "Te 5s": 4, "the rest": 5}, "shares_of_the_highest_filled_state_percent": {"Te 5p": 87, "Te 5s": 9, "Ga 4p": 2, "Ga 4s": 1, "the rest": 2}, "shares_of_the_lowest_empty_state_percent": {"Te 5p": 41, "Ga 4s": 32, "Ga 4p": 17, "Te 5s": 4, "the rest": 6}}, "ground_state": {"method": "r²SCAN+rVV10", "program": "our DFT code", "energy_above_hull_meV_per_atom": 8, "magnetic_order": "none"}, "notes_on_the_results": {"notes": ["Part of Ga 4p lies far down, among the s bands, which pull its lower mark down to −11.7 eV, and can pull its centre too, which comes out at −5.00 eV, so neither is given as a value.", "The remaining notes are on the crystal's structure and ground state.", "The crystal's structure is within 0.1 Å of space group Cmc2_1.", "The crystal lies 8 meV per atom above another structure of this formula, one from the Materials Project in space group I4/m."]}, "run_times": {"this_property": ["Our DFT code, r²SCAN+rVV10 single point with density of states (14 atoms, 108 k-points, 784-point k-mesh for the density of states): 2.4 min on 16 vCPUs (AMD EPYC)."]}}